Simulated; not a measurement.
{"material": "amorphous Mg₀.₈Hf₀.₂O₁.₂ on Si", "family": "amorphous insulators on silicon, germanium and other cubic channels", "design": {"channel": "Si", "host": "Mg", "guest": "Hf", "share": 0.2, "nitrogen": 0}, "what": "one periodic stack of amorphous Mg₀.₈Hf₀.₂O₁.₂ and Si(001), with two interfaces", "formula": "Hf12Mg48O88Si88", "method": "A stack is periodic, with two abrupt interfaces on Si(001), and has no native oxide, interlayer, hydrogen or fixed charge. The insulator has just enough extra anions to take the electrons of the faces' cut bonds. The insulator was melted and quenched between the faces by the learned potential PET-MAD, with every mass set to 25 u, under restraints that keep the channel whole, its back bonds free of anions, the anions apart and the film unpolarised. Then r²SCAN relaxed it for up to about eight steps at one k-point, with the channel's inner planes held, and lined up the two sides by the potentials at their atoms. The insulator's edges are medians over 6 cells of the glass alone, which PET-MAD quenched and r²SCAN relaxed. They are from PBE0 with 1/ε∞ of exact exchange, in one snapshot of PET-MAD's zero-point and 300 K vibrations. The channel's edges are HSE06's at r²SCAN's lattice, with the valence edge raised as spin–orbit coupling raises r²SCAN's. The code is our DFT code, but for the channel's lattice and spin–orbit shift and the glass's ε∞, which are VASP's.", "check_against_measurements": {"summary": "This method failed its check, against internal photoemission from one group on 12 channels and photoemission from seven groups on silicon. Between channels, a change in the insulator's conduction edge over the channel's valence edge was 0.68 eV off (root mean square), where 0.5 was allowed and predicting no change gives 0.70. A change of insulator was 0.69 eV off for electrons, against 0.64, and 0.87 for holes, against 0.92. Without silica, both were about twice as far off as predicting no change. Against internal photoemission, the conduction edges of insulators other than silica lay 0.5 eV too low on silicon, on average, and 0.5 eV too high on germanium. Barriers for holes were 0.7 eV too high on average, and Al₂O₃'s and HfO₂'s on silicon 0.9 to 2.3 eV too high. Nine of the alloy channels weren't compared, SiGe among them. The channel's gap, which the barrier for electrons subtracts, is unchecked, as are the density, the permittivity and the bonds.", "properties": {}}, "caveats": ["The potential feels no long-range field, and it sets where the ions near the interface end up, and so the interface's dipole. Melting eight pairs again in r²SCAN moved their mean barriers by up to 0.7 eV, and the standard errors leave that out.", "A stack has a gap if r²SCAN gives it over 0.3 eV at its one k-point. The others are averaged in, and the mean is unsound if they are the majority.", "By our own rule, a cell is partly crystallised if its cations' strongest Bragg peak is over half a perfect crystal's. Glassy ones have 0.15 to 0.4 of it, and some lie between.", "The hybrid's gaps of these glasses can miss those of real films by about 2 eV either way. Silica's is 9.9 eV against a measured 8.9 (Afanas'ev and Stesmans, 2000)."], "against_photoemission": "This very pair wasn't compared. In the check's MgO on Si, the insulator's conduction edge over the channel's valence edge is 0.80 eV below one group's measured value, and the barrier for holes is 0.31 eV above what follows from that group's gap of the insulator. This design may miss by another amount.", "this_stack": {"electron_barrier_ev": 1.056, "hole_barrier_ev": 3.764, "r2scan_gap_at_one_k_point_ev": 1.18}, "mean_of_all_stacks": {"electron_barrier_ev": 1.344, "hole_barrier_ev": 3.477, "percent_with_a_gap": 100.0}, "partly_crystallised": false, "strongest_bragg_peak_of_the_cations": 0.188, "mean_atom_of_the_channel_faces": {"bonds_to_insulator_anions": 2.0, "bonds_to_insulator_cations": 0.125, "bonds_along_the_face": 0.0, "share_with_under_four_bonds": 0.0}, "largest_force_left_ev_angstrom": 0.037, "quench_ps": 13.8, "structure_from_learned_potential": {"lattice_angstrom": [[10.88, 0.0, 0.0], [0.0, 10.88, 0.0], [0.0, 0.0, 31.675]], "sites_fractional": [["Si", 0.0189, 0.0004, 0.4342], ["Si", 0.218, 0.2207, 0.4312], ["Si", 0.9751, 0.4683, 0.4306], ["Si", 0.2664, 0.7725, 0.4278], ["Si", 0.4673, 0.9874, 0.4322], ["Si", 0.7718, 0.256, 0.4266], ["Si", 0.528, 0.5123, 0.43], ["Si", 0.7215, 0.7357, 0.4328], ["Si", 0.1186, 0.3665, 0.3875], ["Si", 0.3676, 0.1263, 0.3871], ["Si", 0.1232, 0.8729, 0.385], ["Si", 0.3741, 0.6178, 0.39], ["Si", 0.6298, 0.3708, 0.3855], ["Si", 0.8793, 0.1105, 0.3885], ["Si", 0.6168, 0.8776, 0.3897], ["Si", 0.8712, 0.6255, 0.3908], ["Si", 0.9964, 0.2432, 0.3437], ["Si", 0.2482, 0.0, 0.3428], ["Si", 0.9958, 0.7455, 0.3448], ["Si", 0.2473, 0.4961, 0.3457], ["Si", 0.4975, 0.2491, 0.3444], ["Si", 0.7463, 0.9956, 0.3452], ["Si", 0.4965, 0.7483, 0.3452], ["Si", 0.7521, 0.5019, 0.3439], ["Si", 0.125, 0.125, 0.3005], ["Si", 0.375, 0.375, 0.3005], ["Si", 0.125, 0.625, 0.3005], ["Si", 0.375, 0.875, 0.3005], ["Si", 0.625, 0.125, 0.3005], ["Si", 0.875, 0.375, 0.3005], ["Si", 0.625, 0.625, 0.3005], ["Si", 0.875, 0.875, 0.3005], ["Si", 0.0, 0.0, 0.2576], ["Si", 0.25, 0.25, 0.2576], ["Si", 0.0, 0.5, 0.2576], ["Si", 0.25, 0.75, 0.2576], ["Si", 0.5, 0.0, 0.2576], ["Si", 0.75, 0.25, 0.2576], ["Si", 0.5, 0.5, 0.2576], ["Si", 0.75, 0.75, 0.2576], ["Si", 0.125, 0.375, 0.2147], ["Si", 0.375, 0.125, 0.2147], ["Si", 0.125, 0.875, 0.2147], ["Si", 0.375, 0.625, 0.2147], ["Si", 0.625, 0.375, 0.2147], ["Si", 0.875, 0.125, 0.2147], ["Si", 0.625, 0.875, 0.2147], ["Si", 0.875, 0.625, 0.2147], ["Si", 0.0, 0.25, 0.1717], ["Si", 0.25, 0.0, 0.1717], ["Si", 0.0, 0.75, 0.1717], ["Si", 0.25, 0.5, 0.1717], ["Si", 0.5, 0.25, 0.1717], ["Si", 0.75, 0.0, 0.1717], ["Si", 0.5, 0.75, 0.1717], ["Si", 0.75, 0.5, 0.1717], ["Si", 0.125, 0.125, 0.1288], ["Si", 0.375, 0.375, 0.1288], ["Si", 0.125, 0.625, 0.1288], ["Si", 0.375, 0.875, 0.1288], ["Si", 0.625, 0.125, 0.1288], ["Si", 0.875, 0.375, 0.1288], ["Si", 0.625, 0.625, 0.1288], ["Si", 0.875, 0.875, 0.1288], ["Si", 0.0036, 0.9975, 0.0854], ["Si", 0.2518, 0.2473, 0.0834], ["Si", 0.0027, 0.4989, 0.0835], ["Si", 0.2523, 0.7474, 0.0871], ["Si", 0.5003, 0.0004, 0.0865], ["Si", 0.7491, 0.2527, 0.0876], ["Si", 0.5007, 0.5003, 0.0845], ["Si", 0.7529, 0.7485, 0.0836], ["Si", 0.1314, 0.3738, 0.039], ["Si", 0.3781, 0.1175, 0.0402], ["Si", 0.1386, 0.8751, 0.0427], ["Si", 0.3725, 0.6253, 0.0425], ["Si", 0.635, 0.3802, 0.0422], ["Si", 0.8732, 0.1267, 0.0466], ["Si", 0.6281, 0.8818, 0.0435], ["Si", 0.8783, 0.6246, 0.0379], ["Si", 0.9862, 0.254, 0.0018], ["Si", 0.2904, 0.9599, 0.9942], ["Si", 0.0289, 0.7383, 0.0002], ["Si", 0.2365, 0.5208, 0.9946], ["Si", 0.5233, 0.2363, 0.0036], ["Si", 0.7331, 0.0285, 0.0009], ["Si", 0.4984, 0.7582, 0.0037], ["Si", 0.7845, 0.4688, 0.9947], ["Mg", 0.8347, 0.9396, 0.8042], ["O", 0.2552, 0.6592, 0.7947], ["O", 0.8677, 0.7247, 0.6717], ["Mg", 0.1085, 0.9216, 0.8659], ["O", 0.8993, 0.5272, 0.801], ["O", 0.8172, 0.5701, 0.6103], ["O", 0.997, 0.1398, 0.5916], ["Mg", 0.1744, 0.8761, 0.6167], ["O", 0.1627, 0.2905, 0.8781], ["O", 0.7964, 0.1692, 0.6904], ["Mg", 0.6333, 0.1885, 0.587], ["O", 0.5513, 0.231, 0.5352], ["O", 0.1267, 0.6275, 0.9833], ["O", 0.0391, 0.3041, 0.6573], ["Hf", 0.927, 0.7154, 0.6114], ["Mg", 0.9444, 0.3098, 0.6012], ["Hf", 0.3745, 0.9032, 0.8998], ["O", 0.9614, 0.2978, 0.755], ["Mg", 0.7083, 0.7892, 0.7431], ["Mg", 0.9379, 0.8716, 0.6952], ["Mg", 0.6461, 0.0329, 0.7114], ["O", 0.4715, 0.2929, 0.9596], ["O", 0.0249, 0.175, 0.9605], ["O", 0.2839, 0.2375, 0.5592], ["Mg", 0.0144, 0.2106, 0.8985], ["Mg", 0.5451, 0.5308, 0.7265], ["O", 0.7602, 0.4477, 0.5276], ["Mg", 0.3566, 0.6748, 0.851], ["Mg", 0.3565, 0.006, 0.8057], ["Hf", 0.2858, 0.5116, 0.7564], ["O", 0.8214, 0.8342, 0.5783], ["Mg", 0.1605, 0.9023, 0.5038], ["O", 0.9051, 0.3396, 0.8703], ["O", 0.2362, 0.9858, 0.9472], ["O", 0.5756, 0.4729, 0.8907], ["O", 0.5064, 0.1122, 0.7935], ["O", 0.7747, 0.4287, 0.6988], ["O", 0.4999, 0.4485, 0.4758], ["Mg", 0.459, 0.5536, 0.6278], ["Mg", 0.1688, 0.5364, 0.5905], ["O", 0.2942, 0.4629, 0.6285], ["O", 0.4887, 0.0493, 0.4786], ["Mg", 0.6433, 0.8756, 0.6015], ["O", 0.3883, 0.6388, 0.7209], ["O", 0.6968, 0.0323, 0.5688], ["O", 0.5697, 0.2038, 0.7163], ["O", 0.3026, 0.8317, 0.6706], ["Mg", 0.4152, 0.0821, 0.6536], ["O", 0.1926, 0.9409, 0.5598], ["O", 0.9772, 0.0288, 0.8905], ["Hf", 0.4916, 0.7926, 0.6814], ["O", 0.87, 0.3639, 0.4405], ["O", 0.3565, 0.0872, 0.7127], ["Mg", 0.1884, 0.393, 0.6726], ["Mg", 0.1764, 0.6903, 0.6837], ["O", 0.6228, 0.1279, 0.9845], ["Mg", 0.8531, 0.3215, 0.8078], ["O", 0.749, 0.4908, 0.9452], ["O", 0.2231, 0.0528, 0.6421], ["Mg", 0.1358, 0.7905, 0.7797], ["O", 0.0391, 0.5952, 0.8755], ["O", 0.1381, 0.5358, 0.715], ["O", 0.1162, 0.6893, 0.6233], ["Mg", 0.884, 0.117, 0.7424], ["O", 0.7053, 0.1879, 0.8991], ["O", 0.993, 0.925, 0.6381], ["O", 0.6797, 0.334, 0.83], ["O", 0.2726, 0.9021, 0.7654], ["O", 0.7604, 0.797, 0.4764], ["Mg", 0.1372, 0.2375, 0.7576], ["O", 0.8133, 0.9858, 0.9604], ["Mg", 0.8856, 0.8088, 0.5166], ["Hf", 0.634, 0.1422, 0.8353], ["Hf", 0.8938, 0.6698, 0.8382], ["O", 0.1266, 0.1045, 0.4469], ["O", 0.5083, 0.2195, 0.6299], ["Hf", 0.2155, 0.9678, 0.7092], ["O", 0.5618, 0.9555, 0.6564], ["O", 0.6203, 0.6262, 0.4419], ["O", 0.2304, 0.7784, 0.8853], ["Mg", 0.9222, 0.5053, 0.5303], ["Mg", 0.008, 0.4775, 0.7566], ["O", 0.2752, 0.1768, 0.7925], ["Mg", 0.0075, 0.9913, 0.9517], ["Mg", 0.1235, 0.6842, 0.9219], ["O", 0.0309, 0.4995, 0.4772], ["O", 0.269, 0.3317, 0.724], ["O", 0.3652, 0.8792, 0.4422], ["O", 0.8129, 0.9425, 0.7367], ["Mg", 0.9054, 0.3143, 0.6957], ["O", 0.7998, 0.132, 0.8001], ["O", 0.5355, 0.7246, 0.6244], ["O", 0.7479, 0.6814, 0.8768], ["O", 0.7052, 0.9604, 0.8493], ["Mg", 0.6269, 0.6227, 0.9219], ["Mg", 0.4119, 0.77, 0.7729], ["Hf", 0.654, 0.3036, 0.6708], ["O", 0.9942, 0.9325, 0.4802], ["O", 0.2014, 0.7498, 0.4737], ["Mg", 0.4114, 0.4089, 0.9133], ["Hf", 0.7346, 0.3689, 0.8931], ["Mg", 0.1298, 0.6225, 0.505], ["O", 0.5101, 0.0179, 0.8954], ["O", 0.5223, 0.6422, 0.811], ["Mg", 0.3939, 0.1886, 0.5104], ["O", 0.4622, 0.2581, 0.8692], ["O", 0.0007, 0.8274, 0.8218], ["Hf", 0.6084, 0.7814, 0.8435], ["Hf", 0.1509, 0.4555, 0.8549], ["O", 0.9901, 0.6779, 0.542], ["O", 0.2675, 0.2758, 0.4757], ["O", 0.067, 0.0825, 0.7194], ["O", 0.2821, 0.4913, 0.9476], ["Mg", 0.4273, 0.5188, 0.5256], ["Mg", 0.6421, 0.3502, 0.5004], ["Mg", 0.4004, 0.3297, 0.5957], ["O", 0.0141, 0.8058, 0.9541], ["O", 0.045, 0.4166, 0.5652], ["O", 0.5442, 0.874, 0.738], ["O", 0.5851, 0.6732, 0.9767], ["Mg", 0.695, 0.4657, 0.5823], ["O", 0.8858, 0.3583, 0.9869], ["O", 0.1491, 0.4234, 0.7933], ["O", 0.4532, 0.4175, 0.7689], ["O", 0.4981, 0.7438, 0.8948], ["O", 0.4008, 0.8578, 0.9775], ["O", 0.6325, 0.6738, 0.7056], ["O", 0.7632, 0.7664, 0.8006], ["O", 0.7492, 0.3073, 0.6131], ["Mg", 0.5162, 0.4452, 0.8314], ["O", 0.2543, 0.528, 0.5344], ["Mg", 0.6411, 0.085, 0.5094], ["Mg", 0.2978, 0.1935, 0.8553], ["Mg", 0.5317, 0.1701, 0.921], ["Mg", 0.8799, 0.0051, 0.5911], ["Mg", 0.7518, 0.5863, 0.6699], ["Mg", 0.046, 0.1148, 0.6534], ["Mg", 0.1764, 0.1079, 0.5804], ["Hf", 0.4142, 0.2273, 0.7503], ["O", 0.4362, 0.8585, 0.8301], ["O", 0.3273, 0.4947, 0.8599], ["O", 0.7127, 0.2044, 0.4699], ["O", 0.5112, 0.4716, 0.5763], ["O", 0.2652, 0.0151, 0.861], ["O", 0.0926, 0.8149, 0.7198], ["Mg", 0.1799, 0.3581, 0.5257], ["O", 0.5525, 0.4583, 0.6692], ["Mg", 0.7941, 0.0184, 0.9007]]}, "structure_after_r2scan": {"lattice_angstrom": [[10.88, 0.0, 0.0], [0.0, 10.88, 0.0], [0.0, 0.0, 31.675]], "sites_fractional": [["Si", 0.0209, 0.0055, 0.4329], ["Si", 0.2193, 0.2246, 0.4298], ["Si", 0.9776, 0.4717, 0.4295], ["Si", 0.2688, 0.7781, 0.4273], ["Si", 0.4695, 0.9922, 0.4311], ["Si", 0.7744, 0.2604, 0.4263], ["Si", 0.5288, 0.516, 0.4287], ["Si", 0.7227, 0.7377, 0.4321], ["Si", 0.1193, 0.3696, 0.3866], ["Si", 0.3692, 0.1298, 0.3866], ["Si", 0.1243, 0.8751, 0.3846], ["Si", 0.3737, 0.6204, 0.39], ["Si", 0.631, 0.3734, 0.3854], ["Si", 0.8791, 0.1135, 0.3882], ["Si", 0.6188, 0.8806, 0.3896], ["Si", 0.8723, 0.6277, 0.3907], ["Si", 0.9973, 0.2445, 0.3433], ["Si", 0.2496, 0.0017, 0.3425], ["Si", 0.9969, 0.7468, 0.3444], ["Si", 0.2487, 0.4978, 0.3451], ["Si", 0.4995, 0.2511, 0.3439], ["Si", 0.7476, 0.9968, 0.3447], ["Si", 0.4976, 0.7502, 0.3452], ["Si", 0.7535, 0.5032, 0.3436], ["Si", 0.125, 0.125, 0.3005], ["Si", 0.375, 0.375, 0.3005], ["Si", 0.125, 0.625, 0.3005], ["Si", 0.375, 0.875, 0.3005], ["Si", 0.625, 0.125, 0.3005], ["Si", 0.875, 0.375, 0.3005], ["Si", 0.625, 0.625, 0.3005], ["Si", 0.875, 0.875, 0.3005], ["Si", 0.0, 0.0, 0.2576], ["Si", 0.25, 0.25, 0.2576], ["Si", 0.0, 0.5, 0.2576], ["Si", 0.25, 0.75, 0.2576], ["Si", 0.5, 0.0, 0.2576], ["Si", 0.75, 0.25, 0.2576], ["Si", 0.5, 0.5, 0.2576], ["Si", 0.75, 0.75, 0.2576], ["Si", 0.125, 0.375, 0.2147], ["Si", 0.375, 0.125, 0.2147], ["Si", 0.125, 0.875, 0.2147], ["Si", 0.375, 0.625, 0.2147], ["Si", 0.625, 0.375, 0.2147], ["Si", 0.875, 0.125, 0.2147], ["Si", 0.625, 0.875, 0.2147], ["Si", 0.875, 0.625, 0.2147], ["Si", 0.0, 0.25, 0.1717], ["Si", 0.25, 0.0, 0.1717], ["Si", 0.0, 0.75, 0.1717], ["Si", 0.25, 0.5, 0.1717], ["Si", 0.5, 0.25, 0.1717], ["Si", 0.75, 0.0, 0.1717], ["Si", 0.5, 0.75, 0.1717], ["Si", 0.75, 0.5, 0.1717], ["Si", 0.125, 0.125, 0.1288], ["Si", 0.375, 0.375, 0.1288], ["Si", 0.125, 0.625, 0.1288], ["Si", 0.375, 0.875, 0.1288], ["Si", 0.625, 0.125, 0.1288], ["Si", 0.875, 0.375, 0.1288], ["Si", 0.625, 0.625, 0.1288], ["Si", 0.875, 0.875, 0.1288], ["Si", 0.0018, 0.9993, 0.0859], ["Si", 0.252, 0.2472, 0.0832], ["Si", 0.0014, 0.4999, 0.0836], ["Si", 0.2504, 0.7485, 0.0876], ["Si", 0.5001, 0.001, 0.0855], ["Si", 0.7475, 0.2541, 0.0872], ["Si", 0.5002, 0.5005, 0.085], ["Si", 0.7504, 0.7503, 0.0835], ["Si", 0.1295, 0.3744, 0.0394], ["Si", 0.3771, 0.1187, 0.0386], ["Si", 0.1342, 0.8766, 0.0436], ["Si", 0.3703, 0.6251, 0.044], ["Si", 0.6315, 0.3816, 0.0414], ["Si", 0.8727, 0.1274, 0.0466], ["Si", 0.6265, 0.882, 0.0417], ["Si", 0.8752, 0.6257, 0.0379], ["Si", 0.9845, 0.2559, 0.002], ["Si", 0.2831, 0.9592, 0.9951], ["Si", 0.0257, 0.7406, 0.0007], ["Si", 0.2329, 0.5244, 0.9968], ["Si", 0.523, 0.2384, 0.0014], ["Si", 0.734, 0.0312, 0.0005], ["Si", 0.4915, 0.7565, 0.004], ["Si", 0.7831, 0.4692, 0.9949], ["Mg", 0.8443, 0.9519, 0.8039], ["O", 0.2664, 0.6743, 0.7938], ["O", 0.8811, 0.7302, 0.6702], ["Mg", 0.1155, 0.928, 0.8674], ["O", 0.9037, 0.5424, 0.8008], ["O", 0.8233, 0.5803, 0.608], ["O", 0.0004, 0.1528, 0.5915], ["Mg", 0.1771, 0.8909, 0.6163], ["O", 0.1662, 0.2936, 0.8775], ["O", 0.8237, 0.1924, 0.6848], ["Mg", 0.6373, 0.2001, 0.586], ["O", 0.5521, 0.2389, 0.5346], ["O", 0.1244, 0.6302, 0.9845], ["O", 0.0504, 0.3228, 0.6554], ["Hf", 0.9337, 0.7242, 0.6093], ["Mg", 0.9495, 0.323, 0.6005], ["Hf", 0.3763, 0.9049, 0.903], ["O", 0.974, 0.3175, 0.7549], ["Mg", 0.7144, 0.8058, 0.7431], ["Mg", 0.9442, 0.8786, 0.6947], ["Mg", 0.5678, 0.045, 0.7222], ["O", 0.4753, 0.2925, 0.9558], ["O", 0.0255, 0.179, 0.9603], ["O", 0.2878, 0.2498, 0.5581], ["Mg", 0.0171, 0.2146, 0.8985], ["Mg", 0.5573, 0.5414, 0.7229], ["O", 0.7626, 0.4569, 0.5257], ["Mg", 0.3599, 0.6804, 0.8522], ["Mg", 0.3682, 0.0198, 0.8066], ["Hf", 0.2941, 0.5274, 0.7556], ["O", 0.8276, 0.8469, 0.5783], ["Mg", 0.1626, 0.9144, 0.5029], ["O", 0.9125, 0.349, 0.8694], ["O", 0.2272, 0.9845, 0.948], ["O", 0.5769, 0.4739, 0.8893], ["O", 0.5256, 0.111, 0.7843], ["O", 0.7848, 0.4434, 0.699], ["O", 0.4995, 0.4514, 0.4745], ["Mg", 0.4677, 0.5633, 0.6254], ["Mg", 0.176, 0.5442, 0.5894], ["O", 0.3035, 0.4739, 0.6274], ["O", 0.4901, 0.0554, 0.4777], ["Mg", 0.6465, 0.8878, 0.6021], ["O", 0.3968, 0.6468, 0.7187], ["O", 0.6978, 0.0414, 0.569], ["O", 0.5798, 0.2313, 0.7166], ["O", 0.3048, 0.8427, 0.6698], ["Mg", 0.4162, 0.0945, 0.6497], ["O", 0.1945, 0.9554, 0.559], ["O", 0.9787, 0.0332, 0.8899], ["Hf", 0.4938, 0.7986, 0.6803], ["O", 0.8745, 0.3662, 0.4402], ["O", 0.3795, 0.0945, 0.7116], ["Mg", 0.1982, 0.4075, 0.6717], ["Mg", 0.1781, 0.7039, 0.6823], ["O", 0.6291, 0.1355, 0.9844], ["Mg", 0.8624, 0.3344, 0.8061], ["O", 0.7478, 0.4935, 0.9451], ["O", 0.2286, 0.0678, 0.642], ["Mg", 0.1432, 0.8053, 0.7797], ["O", 0.0419, 0.6008, 0.8758], ["O", 0.1463, 0.5498, 0.7148], ["O", 0.1227, 0.6993, 0.6215], ["Mg", 0.8819, 0.1243, 0.7386], ["O", 0.7133, 0.1962, 0.8968], ["O", 0.9994, 0.9395, 0.6384], ["O", 0.6873, 0.3501, 0.8279], ["O", 0.2798, 0.919, 0.7658], ["O", 0.762, 0.7975, 0.476], ["Mg", 0.1441, 0.2495, 0.7578], ["O", 0.8149, 0.9901, 0.9599], ["Mg", 0.8873, 0.8197, 0.5155], ["Hf", 0.6422, 0.1576, 0.8302], ["Hf", 0.8977, 0.682, 0.8387], ["O", 0.1299, 0.1076, 0.4461], ["O", 0.5145, 0.2319, 0.6294], ["Hf", 0.2237, 0.9815, 0.709], ["O", 0.5548, 0.9656, 0.658], ["O", 0.6202, 0.6294, 0.4417], ["O", 0.2324, 0.7807, 0.8858], ["Mg", 0.924, 0.515, 0.5289], ["Mg", 0.018, 0.4951, 0.7579], ["O", 0.2891, 0.1904, 0.7924], ["Mg", 0.0095, 0.9941, 0.9518], ["Mg", 0.1247, 0.6887, 0.9228], ["O", 0.0348, 0.5059, 0.4759], ["O", 0.2761, 0.3434, 0.7232], ["O", 0.3695, 0.8829, 0.4414], ["O", 0.8331, 0.9465, 0.7389], ["Mg", 0.9228, 0.3369, 0.696], ["O", 0.8135, 0.1471, 0.7977], ["O", 0.5386, 0.7365, 0.623], ["O", 0.7517, 0.6912, 0.8779], ["O", 0.7035, 0.9776, 0.8478], ["Mg", 0.6292, 0.6279, 0.9213], ["Mg", 0.4176, 0.7818, 0.7744], ["Hf", 0.6727, 0.3141, 0.6695], ["O", 0.9945, 0.9403, 0.4793], ["O", 0.2037, 0.7598, 0.4736], ["Mg", 0.4177, 0.4318, 0.9179], ["Hf", 0.7419, 0.3758, 0.892], ["Mg", 0.1316, 0.631, 0.504], ["O", 0.5226, 0.9943, 0.9138], ["O", 0.5286, 0.6554, 0.8106], ["Mg", 0.3958, 0.1986, 0.5086], ["O", 0.4829, 0.2171, 0.8622], ["O", 0.0083, 0.8354, 0.8224], ["Hf", 0.6122, 0.7944, 0.8447], ["Hf", 0.1541, 0.4609, 0.8563], ["O", 0.9927, 0.6886, 0.5405], ["O", 0.267, 0.2818, 0.4744], ["O", 0.0811, 0.1004, 0.7196], ["O", 0.2797, 0.4967, 0.9495], ["Mg", 0.4308, 0.5306, 0.5233], ["Mg", 0.6442, 0.3578, 0.4995], ["Mg", 0.4083, 0.3404, 0.5936], ["O", 0.0111, 0.807, 0.9542], ["O", 0.0494, 0.4284, 0.5637], ["O", 0.5413, 0.8751, 0.7395], ["O", 0.5692, 0.6672, 0.9751], ["Mg", 0.699, 0.4768, 0.5806], ["O", 0.8845, 0.3595, 0.9859], ["O", 0.1596, 0.4403, 0.7942], ["O", 0.4619, 0.4328, 0.7683], ["O", 0.4966, 0.7409, 0.8936], ["O", 0.3877, 0.8517, 0.979], ["O", 0.6424, 0.6892, 0.7041], ["O", 0.7658, 0.7795, 0.8019], ["O", 0.7551, 0.3193, 0.6099], ["Mg", 0.5351, 0.4735, 0.828], ["O", 0.2587, 0.5382, 0.533], ["Mg", 0.6414, 0.0923, 0.5091], ["Mg", 0.3033, 0.1997, 0.8561], ["Mg", 0.5433, 0.1635, 0.9196], ["Mg", 0.8843, 0.0178, 0.592], ["Mg", 0.7583, 0.5975, 0.6681], ["Mg", 0.046, 0.1313, 0.654], ["Mg", 0.1782, 0.1226, 0.5801], ["Hf", 0.4204, 0.2481, 0.7495], ["O", 0.4454, 0.8738, 0.8314], ["O", 0.3308, 0.4991, 0.8617], ["O", 0.7164, 0.21, 0.4701], ["O", 0.5158, 0.4833, 0.5734], ["O", 0.2742, 0.0225, 0.8627], ["O", 0.1021, 0.8298, 0.7195], ["Mg", 0.1823, 0.3689, 0.5237], ["O", 0.5726, 0.4743, 0.665], ["Mg", 0.7931, 0.026, 0.9007]]}, "definitions": "The barrier for holes is the channel's valence edge less the insulator's, and that for electrons is the insulator's conduction edge less the channel's. By our own rule, the glass's valence edge passes over one filled level for every 20 anions, which in oxides usually puts it 0.2 to 0.7 eV under the highest, and with nitrogen can put it further. Its conduction edge passes over up to as many empty levels that are spread over fewer than ten atoms.", "run_times": ["r²SCAN and HSE06 on the channel's crystal in our DFT code (8 atoms): 26 s on 16 vCPUs (Intel Xeon).", "melt, quench and vibrations of the glass with PET-MAD, 6 runs (121 atoms): 2,111 to 2,794 s each on 4 vCPUs (AMD EPYC).", "r²SCAN relaxation of the glass in our DFT code, 6 runs (121 atoms): 128 to 686 s each on 16 vCPUs (AMD EPYC, Intel Xeon).", "levels of the glass in our DFT code, once with HSE06 and twice with dielectric-dependent PBE0, 6 runs (121 atoms): 360 to 688 s each on 16 vCPUs (AMD EPYC, Intel Xeon).", "melt and quench of the insulator on the channel with PET-MAD, 10 runs (236 atoms): 1,014 to 1,491 s each on 16 vCPUs (AMD EPYC).", "r²SCAN relaxation of the stack in our DFT code, 10 runs (236 atoms): 115 to 279 s each on 16 vCPUs (AMD EPYC, Intel Xeon)."]}